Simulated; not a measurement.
{"fragment": "Si", "formula": "Si", "covered_by": "Si*, 24 in the cell, or 16.1 a nm²", "face": "CoSi₂(111)", "about": "Part of a network of reactions for the thermal atomic layer deposition of CoSi2 on itself. The slab was cut from the crystal at rev-vdW-DF2's lattice (a = 5.349 Å), and is 10.7 Å thick, with its lowest 50% of atoms held and Si outermost. In rev-vdW-DF2 it had the lowest surface energy of 18 endings of 9 low-index faces that aren't polar, each in its smallest cell, at chemical potentials midway between those of the film's equilibria with its two neighbouring solids. In rev-vdW-DF2's tests of this slab with Cl, CO and an adatom, a finer k-mesh than the energies' moved an energy of adsorption by up to 0.02 eV (1.6%), a wider cell (where the site was the same) by 0.01 eV (1.2%), and more held layers by 0.09 eV (7.5%), where the percentages are of those energies' mean size.", "method": "Plane-wave PAW DFT in our DFT code. rev-vdW-DF2 made the structures and vibrations, from starts that learned potentials proposed, and r²SCAN+rVV10, optB88-vdW and RPBE are single points on those structures. optB88-vdW is close kin to rev-vdW-DF2, so their agreement shows little. RPBE has no dispersion, so it binds large fragments too weakly, to the slab and to each other. A star marks what is adsorbed. Energies are electronic, with no zero-point energy unless they say so. PET-MAD ran with D3 dispersion. The slab is Co48Si96, with its lowest 72 atoms held, in a cell of 1.49 nm² by 27.5 Å, with a dipole correction. Its k-mesh is 2×2 shifted for structures and 3×3 shifted for energies, which are extrapolated from a Gaussian smearing of 0.2 eV. Each energy had a search for lower electronic states. rev-vdW-DF2's also tested for a magnet, and the other methods have spin only where it found one. In a bond or a structure the slab's atoms are marked (s) and the layer's (l), and z is from the slab's highest atom under the layer alone. Atoms count as bonded within 1.22 times the sum of their covalent radii plus 0.1 Å, and hollows of different stacking aren't told apart. Wavenumbers are with the slab held still, so by the reduced mass the stretch of a bond to one of its atoms is too low, by up to about half where that atom is much the lighter. The layer is held still too, so the stretch of a heavy atom's bond to one of its light atoms can be several times too low. The layer serves as the surface. Its atoms stay near their places in the lowest arrangement found in which all touch the slab, and none of the slab's moves by over about 1.8 Å. Each energy is taken against that layer alone. Whatever the equation names is added to the whole layer. Whether such a layer would form, or last at a process's temperature, isn't tested here.", "the_layer_alone_in_rev-vdW-DF2": {"copies_by_their_bonds": {"Si to 1 Si": 12, "Si to 1 Co and 3 Si": 12}, "contacts_of_bonding_length_between_copies": {"Si–Si": 36}}, "known_errors": ["Against 9 binding energies of H, O and small molecules on Ru, Rh and Ir, derived from measurements, the mean absolute error was 0.33 eV (29% of the mean size) in rev-vdW-DF2, 0.49 (43%) in r²SCAN+rVV10, 0.33 (29%) in optB88-vdW and 0.29 (25%) in RPBE. In rev-vdW-DF2, all of them were too strong. RPBE's error is mostly that of NH₃ and two alkanes, which it binds too weakly or not at all. In rev-vdW-DF2, 7 differences between them of over 0.2 eV (0.61 on average) were 25% off, and 100% had the right sign. So rev-vdW-DF2 missed our pass mark (0.2 eV and 25%, with differences under 50% off and 85% right in sign). Trends between faces are barely tested. No measured case had a halogen, a precursor or a large ligand, or was on Mo or a compound.", "No measured case had B, Si, P, a bare cluster or a C–C scission, and the error in an energy of formation grows with each atom.", "That check is of clean faces. Among spectators only two values were checked, water's binding among O on Ru and CO's barrier to burning among O on Rh (with 0.44 of a layer, against the measured 0.5), and the mean absolute error was 0.18 eV (20% of the mean size) in rev-vdW-DF2, 0.33 (37%) in r²SCAN+rVV10, 0.18 (21%) in optB88-vdW and 0.27 (30%) in RPBE. These are too few for a pass.", "A lower arrangement may exist. A fragment that is no step's reactant has seldom had such a start.", "Of 161 random states and tops on covered faces, a search twice as long from another seed found one lower by over 0.1 eV for 29 (18%), by 1.12 eV at most, and only a higher one for 25. It found one for 1 of the 2 that had none.", "In 14 random cases with no spin in the narrower cells, VASP's r²SCAN+rVV10 gave the saddles' heights over their two ends within 0.008 eV of this program's on average (1.0% of their mean size), and 0.04 eV at worst."], "search": "The learned potential PET-MAD relaxed 32 starts. Another learned potential relaxed the lowest again, with more starts. DFT relaxed 2 of the proposed structures.", "reaction": "SiH4(g) → Si* + 2 H2(g)", "its_energy_eV": {"covered": {"rev-vdW-DF2": 0.26, "r²SCAN+rVV10": 0.2, "optB88-vdW": 0.39, "RPBE": 0.42, "range": "0.22 eV, 69% of their mean size (0.19 eV without RPBE)", "signs": "agree"}, "clean": {"rev-vdW-DF2": -0.27, "r²SCAN+rVV10": -0.31, "optB88-vdW": -0.08, "RPBE": -0.16}}, "rise_from_the_clean_face_eV": {"rev-vdW-DF2": 0.53, "r²SCAN+rVV10": 0.51, "optB88-vdW": 0.46, "RPBE": 0.58, "range": "0.12 eV, 23% of their mean size (0.07 eV without RPBE)", "signs": "agree"}, "in_rev-vdW-DF2": {"bonded": "Si to 4 Si", "bonded_on_the_clean_face": "Si to 3 Co and 4 Si", "bonds_to_the_slab_Å": {"Si1–Si(l)": [2.51, 2.52, 2.52, 2.52]}, "bader_charge_e": 0.25, "work_function_eV": {"the_layer_alone": 5.13, "with_it": 4.89}, "wavenumbers_cm-1": "202 202 243", "structure_Å": "Si1 0.00 0.00 3.84; Si(l) -2.16 0.00 2.54; Si(l) 0.00 0.01 1.33; Si(l) 1.08 1.87 2.55; Si(l) 1.08 -1.87 2.54"}, "notes": ["Some of the clean face's values are from a cell of another width."], "run_times": ["a search for a fragment's layers with the learned potential PET-MAD (179 atoms): 16,302 s on 16 vCPUs (Intel Xeon).", "anneals by molecular dynamics, and relaxations with a learned potential, and not DFT (168 atoms): 153 s on one shared H100.", "relaxations with a learned potential, and not DFT, 2 runs (168 to 169 atoms): 1 to 3 s each on one shared H100.", "rev-vdW-DF2 relaxation of a slab in our DFT code, 5 runs (168 to 169 atoms): 96 to 139 s each on 16 vCPUs (AMD EPYC).", "rev-vdW-DF2 single point on a slab in our DFT code, with a search for lower electronic states, 3 runs (168 to 169 atoms): 67 to 3,199 s each on 16 vCPUs (AMD EPYC, Intel Xeon).", "a search for a fragment's poses with the learned potential PET-MAD (169 atoms): 125 s on 16 vCPUs (Intel Xeon).", "r²SCAN+rVV10 single point on a slab in our DFT code, with a search for lower electronic states, 2 runs (168 to 169 atoms): 333 to 1,096 s each on 16 vCPUs (AMD EPYC, Intel Xeon).", "optB88-vdW single point on a slab in our DFT code, with a search for lower electronic states, 2 runs (168 to 169 atoms): 79 to 96 s each on 16 vCPUs (AMD EPYC).", "RPBE single point on a slab in our DFT code, with a search for lower electronic states, 2 runs (168 to 169 atoms): 82 to 116 s each on 16 vCPUs (AMD EPYC, Intel Xeon).", "rev-vdW-DF2 force constants of an adsorbate by finite differences in our DFT code (169 atoms): 439 s on 16 vCPUs (Intel Xeon)."]}